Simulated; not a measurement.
{"title": "Electromigration: the electrons' wind on Si as it jumps into a vacancy of NbSi2", "method": "Plane-wave PAW DFT, at 570 eV with a Fermi–Dirac smearing of 0.1 eV and no spin–orbit coupling, in a cell of 162 sites at the cold lattice. r²SCAN relaxed this named jump's ends, from shaken starts, and its path, by a nudged elastic band of five images that also tried three routes to the side, and searched its start and top for lower electronic states. Other routes through the crystal weren't searched here. On a spline through that band, and with no further relaxation, 9 images (half of them by symmetry) gave self-consistent Hamiltonians on 4×4×4 k-points, which the program projected on s, p and d orbitals on 2×2×2. The highest energy is that of a parabola through the top three. The wind is from our own script, and not from that program. It sets each Hamiltonian into the infinite crystal, solves for the scattered waves at the Fermi level (broadened by 0.06 eV) to all orders, fills them as a current would with one relaxation time for all, and sums their work on the atom and its yielding neighbours. Between images it interpolates the Hamiltonians by a cubic, and takes more points of that wherever the force peaks. PBEsol, RPBE and LAK take the same path, scaled to each one's own volume of the crystal, and start from the same spin state. This is a jump in the bulk, whereas atoms in a thin line mostly move along its boundaries and faces. LAK's energies aren't given.", "our tests": "From cells of 64 sites to ones of 108 or 125, r²SCAN's K changed by 1 to 11% for the own atoms of Al, Cu and Mo, by 9 µΩ·cm (over half of a value near zero) for Rh's, and by 40% for Ni in NiAl. From about 100 sites to twice as many, it changed by 7% for that jump and by 4% for one of Al in CuAl2. Twice as many images changed it by 2% or less for Mn in Cu and Nb in Al3Nb, by 3 and 12 µΩ·cm (17% and nearly all, of values near zero) for Ir in IrAl and Rh in RhSi, and by 6 to 48% for Co in Cu, Rh, Ir, W and Co2Si, whose electronic state seems to switch on the way. A band of 11 images changed it by at most 5% in five crooked jumps, and twice the broadening raised Mo's by 11%. On unrelaxed jumps in PBEsol, a rough second route through the program's own linear response gave the force at the top within about 15% in Cu and Al and 35% in Mo. The single relaxation time is untested, and matters most where electrons and holes nearly cancel.", "lab check": "This method missed its lab check. Against 14 firmly measured effective charges times resistivities, nearly all in noble or simple metals, the main method had the wrong sign in 1 (sodium, whose cold cell distorted), and erred by a factor of 1.7 on average, with a wrong sign counted as tenfold. Against 14 less certain ones it had the wrong sign in 4, and the factor was 3.3. In transition metals its sign was wrong in 3 of 4. Most measurements include the direct force, and laboratories differ severalfold. We found none for Ru, Mo, Rh, Ir, W or a compound.", "host": {"formula": "NbSi2", "structure": "C40", "space group": "P6_222 (180)", "a, b and c in r²SCAN, Å": [4.793, 4.793, 6.585]}, "jump": {"sites": "from the Si site to another", "length, Å": 2.56, "in units of a, b and c": [0.32, 0.16, 0.33], "its path, in r²SCAN": "With its copies this jump leads only along chains. By itself it then carries matter only that way, so K along the jump needn't be that of the drift."}, "result": {"about": "K is the current's work over the whole jump, divided by the jump's length, the charge e and the current density. It's negative where the atom is pushed along the electrons' flow, towards the anode, and K over the metal's resistivity is the wind's part of this jump's effective charge Z*. The field's direct force isn't in it. An element's measured Z* combines all the jumps that carry it through the crystal, and a solute's also has the flow of vacancies around it.", "the wind's coefficient K, in µΩ·cm, for a current along the jump": {"r²SCAN": -87, "PBEsol": -82, "RPBE": -88, "LAK": -89}, "K with the Fermi level 0.05 eV lower and higher, in r²SCAN": [-83, -93], "direction": "As calculated, with the current along the jump, the wind pushes it along the electrons' flow in each method, and their range is 8% of their mean. K's real sign may be the opposite, since this method often had the wrong sign against the few, uncertain measurements in transition metals.", "K for other currents, over the jump's length in their direction, in r²SCAN": {"along c": -62, "across c": -159}, "the size of its mean force at 10 MA/cm², in r²SCAN, eV/µm": 0.087, "the highest energy over the start, with no current, eV": {"r²SCAN": 0.85, "PBEsol": 0.84, "RPBE": 0.77}, "rates": {"about": "The common logarithm of (kT/h) exp(−E/kT), per second, for this jump once the vacancy is there, with the highest energy as E. The prefactor is assumed, so it may be a power of ten or two off. In our tests, larger cells changed such barriers by up to 7%, or by up to about 2.5 powers of ten at 105 °C.", "105 °C": {"r²SCAN": 1.6, "PBEsol": 1.7, "RPBE": 2.6}, "400 °C": {"r²SCAN": 6.8, "PBEsol": 6.9, "RPBE": 7.4}}}, "along the path, in r²SCAN": {"the atom's progress along the jump at each image, Å": [0.06, 0.36, 0.66, 0.97, 1.28, 1.59, 1.9, 2.2, 2.5], "energy at each image, eV": [0.0, 0.16, 0.49, 0.76, 0.85, 0.76, 0.49, 0.16, 0.0], "K in each stretch between images, µΩ·cm": [-74, -76, -91, -124, -124, -92, -77, -74], "its nearest atoms in r²SCAN, Å": {"at the start": ["1 Si at 2.58", "1 Si at 2.59", "1 Nb at 2.61", "1 Nb at 2.65", "1 Nb at 2.71", "1 Si at 2.76", "1 Nb at 2.77", "1 Nb at 2.85", "1 Si at 2.86"], "at the top": ["2 Nb at 2.46", "2 Si at 2.50", "2 Si at 2.84"]}, "the whole defect's resistivity, µΩ·cm per at.%": {"by our script, with Ziman's formula, along the jump": {"at the start": 44.9, "at the middle image": 44.9}, "at the start, as a mean over directions": {"by that formula": 53.8, "by the program's own solver, in r²SCAN": 54.5}}}, "series": ["The electrons' wind on the host atoms in conductors for wiring"], "structures, in r²SCAN": {"crystal": {"primitive vectors, Å": [[4.7934, 0.0, 0.0], [-2.3967, 4.1512, 0.0], [0.0, 0.0, 6.585]], "atoms, Å": ["Nb -1.1984 2.0756 1.0975", "Nb 1.1984 2.0756 5.4875", "Nb 2.3967 0 3.2925", "Si 2.3967 2.8337 3.2925", "Si -1.2557 3.4925 5.4875", "Si 1.2557 3.4925 1.0975", "Si 0 1.3176 3.2925", "Si 3.6524 0.6588 5.4875", "Si 1.141 0.6588 1.0975"], "supercell, in primitive vectors": [[0, 0, 2], [3, 0, 0], [0, 3, 0]]}, "the jump's two sites, Å": [[2.3967, 2.8337, 3.2925], [3.5378, 3.4925, 5.4875]], "the atom and its nearest at the start, from its first site": ["Si 0.039 0.011 0.051", "Si -1.127 0.642 -2.165", "Si 0.016 2.596 0.044", "Nb -1.221 -0.785 2.19", "Nb 1.196 -0.763 -2.207", "Nb 2.398 1.334 -0.038", "Si 2.377 -1.455 0.023", "Nb -2.407 1.321 0", "Nb 0 -2.838 -0.005", "Si -2.387 -1.507 -0.014", "Si -1.097 1.95 2.195", "Si 1.135 1.973 -2.199", "Si 1.245 -2.048 2.179", "Si -1.252 -2.175 -2.197", "Nb 1.21 3.426 2.2", "Nb -1.198 3.39 -2.186", "Nb 3.656 -0.793 2.195", "Si 3.641 0.652 -2.192", "Si -1.239 -3.491 2.197", "Si -3.641 0.659 2.198"], "the atom and its nearest at the top, from its first site": ["Si 0.499 0.454 1.099", "Nb -1.269 -0.789 2.264", "Nb 2.459 1.364 -0.069", "Si -1.15 1.963 2.222", "Si 0.015 2.636 -0.028", "Si 1.22 -2.074 2.185", "Si 2.327 -1.434 0.01", "Nb 1.207 3.39 2.195", "Nb -2.399 1.31 0", "Nb 3.647 -0.791 2.192", "Nb 0.003 -2.894 0.003", "Si 3.591 1.935 2.198", "Si -2.33 -1.484 -0.003", "Nb 1.177 -0.763 4.42", "Nb 1.214 -0.743 -2.226", "Si -1.115 0.633 -2.159", "Si 1.149 1.942 4.356", "Si -1.121 0.664 4.387", "Si 1.126 1.96 -2.193", "Si -3.656 0.653 2.2", "Si 2.403 4.151 -0.005"]}, "run_times": ["r²SCAN relaxation of the perfect crystal (9 atoms): 15 s on 8 vCPUs (AMD EPYC).", "r²SCAN relaxations and nudged elastic band in the DFT code, in which at least one calculation stopped for want of memory (161 atoms): 2,767 s on 16 vCPUs (AMD EPYC).", "r²SCAN relaxations and nudged elastic band in the DFT code (161 atoms): 185 s on one H100.", "r²SCAN single points along a jump, with their models in local orbitals, in the DFT code (161 atoms): 5,422 s on 32 vCPUs (Intel Xeon).", "PBEsol stresses of the perfect crystal, for its volume, in the DFT code (9 atoms): 25 s on 8 vCPUs (AMD EPYC).", "PBEsol single points along a jump, with their models in local orbitals, in the DFT code (161 atoms): 5,277 s on 32 vCPUs (Intel Xeon).", "RPBE stresses of the perfect crystal, for its volume, in the DFT code (9 atoms): 24 s on 8 vCPUs (AMD EPYC).", "RPBE single points along a jump, with their models in local orbitals, in the DFT code (161 atoms): 5,364 s on 32 vCPUs (Intel Xeon).", "LAK stresses of the perfect crystal, for its volume, in the DFT code (9 atoms): 34 s on 8 vCPUs (AMD EPYC).", "LAK single points along a jump, with their models in local orbitals, in the DFT code (161 atoms): 6,127 s on 32 vCPUs (Intel Xeon).", "r²SCAN residual resistivity in the DFT code (161 atoms): 748 s on 16 vCPUs (AMD EPYC)."]}